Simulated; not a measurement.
{"formula": "Pr2SnS5", "space_group": "Pbam", "property": "band gap under pressure", "method": {"name": "r²SCAN, from cells of slightly less and more volume with the shape and atoms relaxed, at 0 K", "program": "our DFT code", "known_error": "In our tests of r²SCAN on nine mostly stiff crystals without moments, the gap's dE/d ln V was on average 1.0 eV from the measured one and its dE/dP 7 meV per GPa, though a soft crystal's error per GPa can be many times that; none of those tests used our PAW files with 4f in the core."}, "notes": ["With 4f held in the core, the band edges are those of the other electrons, and the real crystal may have a 4f level between them.", "The slopes leave out spin–orbit coupling, which can change them.", "The remaining notes are on the crystal's structure and ground state.", "Pr is calculated as trivalent, with its 4f electrons held in the core, so their moment and levels are left out. Its PAW file is pslibrary's, regenerated with an added f projector that was set by agreement with VASP.", "The ground state's values with spin–orbit coupling are our DFT code's without it, plus the changes that VASP finds in r²SCAN, since our DFT code can't add it with our PAW files that hold 4f electrons in the core."], "caution": "Some of these results are doubtful; see the notes after them.", "values": {"gap_slope_with_pressure_meV_per_GPa": 6.1, "gap_slope_with_log_volume_eV": -0.42, "least_direct_gap_slope_with_log_volume_eV": -1.91, "hydrostatic_bulk_modulus_GPa": 69.7}, "structure": {"cell": {"a": 7.935, "b": 11.381, "c": 3.97}, "sites": [["Pr", "4g", 0.0603, 0.3293, 0], ["Sn", "2b", 0, 0, 0.5], ["S", "2d", 0, 0.5, 0.5], ["S", "4g", 0.1811, 0.0776, 0], ["S", "4h", 0.1532, 0.8017, 0.5]], "relaxed_in": "r²SCAN", "starting_structure": "a measured one from the Crystallography Open Database"}, "ground_state": {"method": "r²SCAN", "program": "our DFT code", "energy_above_hull_meV_per_atom": 0, "band_gap_eV": 0.16, "band_gap_with_spin_orbit_eV": 0.15, "magnetic_order_without_4f_moments": "none"}, "notes_on_the_results": {"notes": ["With 1% less and more volume (steps of 0.01 in ln V), and the shape and atoms relaxed, the pressure changes by +0.73 and −0.67 GPa, which is a bulk modulus of 69.7 GPa. Each 1% of volume changes a by 0.42%, b by 0.55% and c by 0.03%.", "The r²SCAN gap changes by +5 meV when squeezed and by −3 meV when stretched, so dE/d ln V is −0.42 eV and dE/dP is 6.1 meV per GPa.", "The least direct gap changes by +19 meV when squeezed and by −19 meV when stretched, so its dE/d ln V is −1.91 eV and its dE/dP is 27.4 meV per GPa.", "A slope of under 1 eV in the volume is within the method's error, so even its sign is unsure.", "The remaining notes are on the crystal's structure and ground state.", "The ground state's band edges weren't searched for again with spin–orbit coupling, so its gap with that may be too wide.", "In r²SCAN, a gap as narrow as this crystal's is often half the real one, or less."]}, "run_times": {"this_property": ["Our DFT code, r²SCAN relaxation in a fixed cell, 8 runs (16 atoms, 120 k-points): from 11 s (3 steps) to 26 s (5 steps) on 16 vCPUs (AMD EPYC), summing to 2.3 min.", "Our DFT code, r²SCAN single point with band energies, 3 runs (16 atoms, 60 k-points, bands at 97 k-points): 12 to 15 s each on 16 vCPUs (AMD EPYC), summing to 41 s.", "Together these used 47 vCPU-minutes."]}}